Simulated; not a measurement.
{"formula": "Y6C2PTe3", "space_group": "C2/m", "property": "plasma frequency and Fermi velocity", "method": {"name": "r²SCAN", "program": "The DFT code and BoltzTraP2 26.3.1", "known_error": "In our tests on 28 metals, its plasma frequencies missed the measured ones by 13% in the median and were mostly too high, most of all in the magnets Fe and FeSn, at 1.7 and 2.6 times the measured."}, "notes": ["BoltzTraP2 interpolated the bands from 227 irreducible k-points. The sums over the Fermi surface are at 300 K, without spin–orbit coupling. The plasma frequency is Drude's, unscreened. All electrons are taken to have one mean free path λ, which isn't calculated. Correlations that make electrons heavier are left out."], "values": {"plasma_frequency_eV": 2.48, "rms_fermi_velocity_1e5_m_per_s": 4.71, "resistivity_times_mean_free_path_1e-16_ohm_m2": 40.1, "lowest_plasma_frequency_eV": 1.8, "highest_plasma_frequency_eV": 2.76, "resistivity_times_mean_free_path_along_best_axis_1e-16_ohm_m2": 33.0, "resistivity_times_mean_free_path_along_worst_axis_1e-16_ohm_m2": 64.9}, "structure": {"cell": {"a": 6.849, "b": 11.849, "c": 7.341, "beta": 108.14}, "sites": [["Y", "4i", 0.2918, 0, 0.8068], ["Y", "8j", 0.2434, 0.1784, 0.1967], ["C", "4g", 0, 0.3328, 0], ["P", "2a", 0, 0, 0], ["Te", "2d", 0, 0.5, 0.5], ["Te", "4h", 0, 0.1603, 0.5]], "relaxed_in": "r²SCAN", "starting_structure": "a calculated one from the Alexandria database"}, "ground_state": {"method": "r²SCAN", "program": "dft", "energy_above_hull_meV_per_atom": 8, "magnetic_order": "none"}, "notes_on_the_results": {"notes": ["The plasma frequency is 2.76 eV at 6° from a, 2.74 along b and 1.80 at 6° from the normal to the ab plane, with a root mean square of 2.48. On their own k-mesh, these sums have 0.25 states per eV and atom at the Fermi level.", "The resistivity times λ is 33.0 × 10⁻¹⁶ Ω m² at 8° from a, 34.4 along b and 64.9 at 8° from the normal to the ab plane, with a harmonic mean of 40.1."]}, "run_times": {"this_property": ["r²SCAN single point with band energies, 3 runs (12 atoms, 180 k-points): from 13 s (bands at 84 k-points) to 22 s (bands at 320 k-points) on 16 vCPUs (AMD EPYC), summing to 50 s.", "BoltzTraP2, band interpolation and Boltzmann transport, 2 runs (12 atoms, 3 bands): 3 s (84 irreducible k-points) and 3 s (227 irreducible k-points) on 4 vCPUs (AMD EPYC).", "Together these used 14 vCPU-minutes."]}}